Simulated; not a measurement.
{"formula": "Fe2Co3Pt2", "space_group": "C2/m", "property": "Bader charges", "method": {"name": "r²SCAN, with Bader's analysis of the density", "program": "our DFT code", "known_error": "In our tests on over 100 crystals, our DFT code's and VASP's mean charges of an element differed by 0.01 e in the median, and by about 0.3 e at most, in perchlorates, where our DFT code's match a calculation with all the electrons."}, "notes": ["Sites are numbered by element in the order of the structure's list, and are given only where an element's atoms differ by 0.05 e or more.", "A Bader charge is not an oxidation state: in a salt it's usually smaller, and in an alloy it also counts how the atoms share the space.", "Our own script averages the atoms' charges, and gives any maximum of the density on a bond between two like atoms of a non-metal or metalloid to those atoms.", "Electrons between the atoms, as in an electride, count as an atom's unless the density has a maximum there.", "The values leave out spin–orbit coupling.", "The remaining notes are on the crystal's structure and ground state.", "r²SCAN puts the magnetic metals Cr, Fe and Co too low in energy beside many of their compounds, so one that has been made can seem unstable, most of all where that element is among its competing phases.", "r²SCAN can give a metal moments that are too large, or that the real one lacks, and can choose the wrong order."], "structure": {"cell": {"a": 8.763, "b": 3.44, "c": 5.999, "beta": 98.63}, "sites": [["Fe", "4i", 0.1331, 0, 0.4322], ["Co", "2a", 0, 0, 0], ["Co", "4i", 0.4347, 0, 0.2791], ["Pt", "4i", 0.285, 0, 0.8414]], "relaxed_in": "r²SCAN", "starting_structure": "a calculated one from the Alexandria database"}, "values": {"mean_charges_e": {"Fe": 0.5, "Co": 0.25, "Pt": -0.87}, "charges_of_unlike_sites_e": {"Co1": 0.38, "Co2": 0.18}, "mean_basin_volumes_Å3": {"Fe": 10.7, "Co": 10.9, "Pt": 17.6}}, "ground_state": {"method": "r²SCAN", "program": "our DFT code", "energy_above_hull_meV_per_atom": 109, "magnetic_order": "ferromagnetic"}, "run_times": {"this_property": ["Our DFT code, r²SCAN single point with Bader charges (7 atoms, 980 k-points, spin-polarised): 52 s on 16 vCPUs (AMD EPYC)."]}}